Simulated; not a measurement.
{"formula": "LiHC2O2", "space_group": "P-1", "property": "refractive index and optical absorption", "method": {"name": "r²SCAN by independent particles, moved to HSE06's gap, without excitons, local fields, phonons or spin–orbit coupling", "program": "dft", "known_error": "In our tests on 54 crystals with direct gaps over 1.2 eV, it missed the refractive index measured below the gap by 3% on average, while Abbe numbers were about a quarter too high, and absorption near the edge was often only half the measured."}, "notes": ["Local fields, which are strong in a molecule or a molecular ion, would lower the index most along its bonds, and can halve the birefringence, though they hardly changed a carbonate's.", "Coordinates of k are in the reciprocal axes of the conventional cell.", "The remaining notes are on the crystal's structure and ground state.", "The gap in r²SCAN is typically 20 to 30% too narrow, by our tests."], "structure": {"cell": {"a": 3.329, "b": 4.932, "c": 7.445, "alpha": 77.04, "beta": 86.69, "gamma": 78.76}, "sites": [["Li", "2i", 0.0504, 0.3222, 0.3779], ["H", "2i", 0.3568, 0.3225, 0.9499], ["C", "2i", 0.3, 0.0619, 0.7527], ["C", "2i", 0.4175, 0.1058, 0.9323], ["O", "2i", 0.0968, 0.2726, 0.6457], ["O", "2i", 0.3971, 0.8182, 0.7165]], "relaxed_in": "r²SCAN", "starting_structure": "a measured one from the Crystallography Open Database"}, "values": {"refractive_index_at_long_wavelengths": 1.69, "electronic_permittivity": 2.86, "refractive_index_at_589_nm": 1.73, "refractive_index_at_589_nm_by_polarisation": {"at 24° from a": 1.51, "at 32° from b": 1.69, "at 49° from c": 1.96}, "birefringence_at_long_wavelengths": 0.405, "birefringence_at_589_nm": 0.455, "abbe_number": 24, "onset_of_direct_absorption_at_1_per_μm_eV": 4.69, "onset_above_band_gap_eV": 0.09, "onset_of_direct_absorption_at_10_per_μm_eV": 4.72, "direct_absorption_at_589_nm_per_μm": 0, "efficiency_of_an_ideal_solar_cell_0.5_μm_thick_by_direct_absorption_percent": 0.0}, "ground_state": {"method": "r²SCAN", "program": "dft", "energy_above_hull_meV_per_atom": 159, "magnetic_order": "none"}, "notes_on_the_results": {"notes": ["Every transition is moved up by 0.96 eV, which makes the least direct gap 4.69 eV, as in HSE06. The band gap in HSE06 is 4.60 eV, and without phonons nothing is absorbed between the two.", "The transition across r²SCAN's least direct gap, at the zone-boundary point k = (0.5, 0.5, 0), is weak: its Kane energy 2|p|²/m is 0.04 eV, as a mean over polarisations. The first transition at that point whose mean Kane energy is 1 eV or more lies 0.86 eV higher. But absorption is strong just above that gap, so the transition across the least direct gap doesn't describe the edge.", "The polarisations' onsets lie close together: their spread, from where one reaches 1 per μm to where all do, is 0.04 eV.", "Up to 12 eV, the mean ε₂, smoothed, has peaks of 3.1 at 4.9 eV, 5.3 at 5.7 eV, 2.3 at 9.0 eV and 2.4 at 9.9 eV.", "The onsets share the error of HSE06's gap. In our tests on crystals other than halides to which it gave 4 to 6 eV, HSE06 missed 14 measured band gaps by 0.4 eV on average, nearly always too narrow, and 28 edges of absorption by as much, either way."]}, "run_times": {"this_property": ["HSE06 single point with band energies (12 atoms, 64 k-points, bands at 5 k-points): 14 s on 16 vCPUs (AMD EPYC).", "r²SCAN single point with independent-particle optics, 2 runs (12 atoms, 168 k-points): 14 s (1 k-point for the optics, 19 empty bands) and 4.2 min (30 empty bands) on 4 vCPUs (AMD EPYC).", "Together these used 22 vCPU-minutes."]}}